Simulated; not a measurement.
{"formula": "BeZnSi2As4", "space_group": "I-4", "property": "Pockels effect", "method": {"name": "r²SCAN perturbation theory for χ⁽²⁾, the Raman tensors, the Born charges and the vibrations at Γ, in a clamped cell at 0 K and at low optical frequency", "program": "The DFT code, with our own scripts for combining those by Veithen, Gonze and Ghosez's formula", "known_error": "In our tests on three crystals whose gaps in r²SCAN are under 1.5 eV, CdSe's r was 0.9 times the measured one, GaAs's 1.4 times, and CuCl's had the wrong sign."}, "notes": ["r is in Voigt's notation, with x, y and z along a, b and c. Symmetry gives the entries that aren't listed, and all change sign in the inverted crystal.", "Each largest value is over all polarisations of the light and directions of the field. The field's sense, which isn't given, is the one that makes r positive, and its parts' signs follow that.", "A field E changes the refractive index n by −n³rE/2.", "The remaining notes are on the crystal's structure and ground state.", "The gap in r²SCAN is typically 20 to 30% too narrow, by our tests."], "structure": {"cell": {"a": 5.464, "c": 10.814}, "sites": [["Be", "2a", 0, 0, 0], ["Zn", "2c", 0, 0.5, 0.25], ["Si", "2b", 0, 0, 0.5], ["Si", "2d", 0, 0.5, 0.75], ["As", "8g", 0.2374, 0.248, 0.8802]], "relaxed_in": "r²SCAN", "starting_structure": "a calculated one from the Open Quantum Materials Database"}, "values": {"largest_r_pm_per_V": 1.76, "largest_n3r_pm_per_V": 58.3, "largest_n3r_over_the_permittivity_along_the_field_pm_per_V": 5.03, "of_the_largest_r": {"light_polarised": "at θ = 56° from z and φ = 43° from x", "field": "at θ = 53° from z and φ = 42° from x", "electrons_part_pm_per_V": 2.22, "ions_part_pm_per_V": -0.46, "clamped_permittivity_along_the_field": 11.6, "vibrations_that_give_most": [{"frequency_cm-1": 476, "part_pm_per_V": -0.22, "kinetic_energy": "91% on Be"}, {"frequency_cm-1": 406, "part_pm_per_V": -0.07, "kinetic_energy": "82% on Si and 16% on As"}, {"frequency_cm-1": 509, "part_pm_per_V": -0.07, "kinetic_energy": "85% on Be"}]}, "r_pm_per_V": {"r63": 1.56, "r41": 1.5, "r51": 0.14, "r13": 0.11}, "electrons_parts_pm_per_V": {"r63": 1.95, "r41": 1.9, "r51": 0.17, "r13": 0.17}, "ions_parts_pm_per_V": {"r63": -0.39, "r41": -0.4, "r51": -0.02, "r13": -0.06}, "refractive_indices_for_light_polarised": {"across c": 3.197, "along c": 3.235}}, "ground_state": {"method": "r²SCAN", "program": "dft", "energy_above_hull_meV_per_atom": 10, "magnetic_order": "none"}, "notes_on_the_results": {"notes": ["The electrons' response keeps r²SCAN's own gap, which is about 1.4 eV on its k-mesh, though a mesh can miss the band edges. The cell is clamped, as above its acoustic resonances, so the part that a piezoelectric strain adds is left out.", "The product n³r is largest for about the same light and field as r.", "The ratio of n³r to the clamped permittivity along the field is largest for about the same light and field as r."]}, "run_times": {"this_property": ["r²SCAN DFPT Raman tensors and χ⁽²⁾ with their ground state (8 atoms, 5×5×5 k-mesh, 12×12×12 k-mesh for the density and further k-points of its own for the field's response): 9.5 min on 16 vCPUs (AMD EPYC).", "r²SCAN DFPT Γ-point phonons, permittivity and Born charges with their ground state (8 atoms, 128 k-points, 432-point k-mesh for the density and further k-points of its own for the field's response): 55 s on 16 vCPUs (AMD EPYC).", "Together these used 2.8 vCPU-hours."]}}